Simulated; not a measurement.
{"formula": "MgInPuCl6", "space_group": "P-31c", "property": "refractive index and optical absorption", "method": {"name": "r²SCAN+rVV10 by independent particles, moved to HSE06's gap, without excitons, local fields, phonons or spin–orbit coupling", "program": "dft", "known_error": "We have no test on magnets, and in our tests on 54 other crystals with direct gaps over 1.2 eV, it missed the refractive index measured below the gap by 3% on average."}, "notes": ["Spin–orbit coupling, which is left out, splits a partly filled f shell, and may change the gap and this spectrum markedly.", "The onsets share the error of HSE06's gap. We have no test on such magnets, and in our tests on four magnetic dioxides of actinides HSE06 missed the measured gap by 0.3 eV on average.", "The remaining notes are on the crystal's structure and ground state.", "A partly filled 5f shell has several states in r²SCAN, and a calculation can end in one that is up to 0.1 eV per atom above the lowest, with another gap and another ranking of the magnetic orders.", "r²SCAN puts the filled 5f levels of plutonium too high and the empty ones too low, so the real gap may be much wider than r²SCAN's, as it was by 1.5 to 2 eV in our tests of three dioxides.", "With spin–orbit coupling a gap in r²SCAN+rVV10 is usually too narrow, so it needn't be nearer the real one than the gap without.", "r²SCAN+rVV10 can choose the wrong magnetic order, or give one to a crystal that really has none."], "caution": "Some of these results are doubtful; see the notes after them.", "values": {"refractive_index_at_long_wavelengths": 1.75, "electronic_permittivity": 3.07, "refractive_index_at_589_nm": 1.78, "refractive_index_at_589_nm_by_polarisation": {"across c": 1.79, "along c": 1.77}, "birefringence_at_long_wavelengths": 0.024, "birefringence_at_589_nm": 0.025, "abbe_number": 33, "onset_of_direct_absorption_at_1_per_μm_eV": 3.36, "onset_above_band_gap_eV": 0.22, "onset_of_direct_absorption_at_10_per_μm_eV": 5.7, "direct_absorption_at_589_nm_per_μm": 0, "efficiency_of_an_ideal_solar_cell_0.5_μm_thick_by_direct_absorption_percent": 1.0}, "structure": {"cell": {"a": 6.87, "c": 13.063}, "sites": [["Mg", "2c", "1/3", "2/3", 0.25], ["In", "2b", 0, 0, 0], ["Pu", "2d", "2/3", "1/3", 0.25], ["Cl", "12i", 0.0238, 0.3839, 0.138]], "relaxed_in": "r²SCAN+rVV10", "starting_structure": "a calculated one from the Alexandria database"}, "ground_state": {"method": "r²SCAN+rVV10", "program": "dft", "energy_above_hull_meV_per_atom": 64, "magnetic_order": "ferromagnetic", "kind_of_order_is_decided_in_this_method": false}, "notes_on_the_results": {"notes": ["Every transition is moved up by 2.09 eV, which makes the least direct gap 3.18 eV, as in HSE06. The band gap in HSE06 is 3.14 eV, and without phonons nothing is absorbed between the two.", "The transition across r²SCAN+rVV10's least direct gap, at M, is forbidden or nearly so: its Kane energy 2|p|²/m is under 0.01 eV. No transition at that point up to 3.0 eV higher has a mean Kane energy of 1 eV.", "Some polarisation reaches 1 per μm at 3.34 eV, and each has done so by 3.54 eV. But they don't all reach it at once until 4.07 eV. By axis, it is first reached at 3.35 eV across c and 4.05 eV along c.", "Up to 10 eV, the mean ε₂, smoothed by 0.1 eV, has peaks of 0.23 at 4.3 eV, 3.4 at 6.6 eV and 4.0 at 9.2 eV.", "Sunlight (AM1.5G) offers 1.2 mA/cm² above the band gap of 3.14 eV, of which a film 500 nm thick on a mirror, with no reflection at its front, absorbs 0.4. With only the radiative loss of a perfect absorber with that gap, a film's efficiency would be 1.0%. That is as uncertain as the absorption near the edge.", "The shift exceeds the gap that it corrects, so the strength of the absorption near the edge is uncertain. Where that absorption is strong, the index is uncertain too, even at long wavelengths. In a magnet one shift for all transitions is crude, and those within an ion's own shell, which colour many such crystals, are missing. Its magnetic order, with its orbitals, has less symmetry than the given structure, and so adds to any difference between polarisations. Domains, or warmth, would average that part out. With Pu, spin–orbit coupling could lower the edge by anything from almost nothing to about 1.2 eV, and no value from this spectrum is corrected for that. If p, d or f levels of Pu form a band edge, spin–orbit coupling mixes them, which can brighten a weak or forbidden transition, though not one that parity forbids, and can shrink the spread between polarisations. r²SCAN+rVV10 misplaces the f levels of Pu, so the transitions from or to them are unreliable.", "The order of its spins splits polarisations that the given structure makes alike, so the spread of the onsets is unsure, and the birefringence may owe something to that order.", "The remaining notes are on the crystal's structure and ground state.", "The ground state's moments on plutonium are the spins alone, without the orbital moments that spin–orbit coupling brings. The real moments on plutonium, and their order, may be quite different, or they may vanish.", "The magnetic order is undecided, since the lowest states are too close to rank with confidence.", "A distortion to a lower symmetry strains the crystal by up to 0.3% and shifts atoms by up to 0.02 Å, which is averaged out in the structure that is given."]}, "run_times": {"this_property": ["HSE06 single point with band energies (18 atoms, 18 k-points, bands at 6 k-points, spin-polarised): 16 min on 16 vCPUs (Intel Xeon).", "HSE06 single point with band energies (18 atoms, 18 k-points, bands at 6 k-points, spin-polarised): 7.5 min on 32 vCPUs (Intel Xeon).", "PBEsol+U single point, 2 runs (18 atoms, 9 k-points, spin-polarised): 21 to 40 s each on 4 vCPUs (Intel Xeon).", "PBEsol+U search for the lowest filling of the orbitals (18 atoms, 9 k-points, spin-polarised, light settings): 1.7 min on 4 vCPUs (Intel Xeon).", "r²SCAN+rVV10 single point with independent-particle optics, 2 runs (18 atoms, 75 k-points, spin-polarised): 2.5 min (1 k-point for the optics, 53 empty bands) and 29 min (118 empty bands, k·p interpolation between the k-points) on 16 vCPUs (Intel Xeon).", "Together these used 17 vCPU-hours."]}}